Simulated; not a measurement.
{"formula": "C7H8ClNO3S", "space_group": "Cc", "property": "relaxed structure and formation energy", "method": {"name": "r²SCAN+rVV10", "program": "dft", "known_error": "On molecular and organic crystals with hydrogen in our tests, none with a Hubbard U, it put 14 formation energies 0.1 eV per atom below their measured enthalpies, and made volumes 5% too small, on average. Its competing phases and elements may have used any of our builds. Put on one zero, their energies agreed within 0.13 meV per atom in nine of ten, but about one magnetic run in fifty ended in another state."}, "notes": ["The hull is built from a list of measured and predicted phases of these elements, in the same method. Most of those were relaxed by a learned potential and then loosely by DFT, which in a few left the potential's cell as it was.", "The formation energy leaves out zero-point energy, which matters with so much hydrogen, and in our tests those of compounds rich in N–H bonds lay 0.06 to 0.19 eV per atom below their measured enthalpies.", "The cohesive energy is relative to free atoms, and not to free molecules.", "An organic compound can lie far above the hull and still keep, since its bonds change only over high barriers.", "The groups are judged by their atoms' distances, and leave out bonds to metals.", "A label such as C1 counts that element's sites, in the structure's order.", "The formation energy is relative to graphite, H₂ molecules, O₂ molecules, N₂ molecules, orthorhombic S₈ and Cl₂ molecules.", "Our list of phases has no other structure of this formula, so none was compared.", "In a crystal of molecules, the gap in r²SCAN+rVV10 was typically 35 to 45% narrower than by G₀W₀ in our tests."], "structure": {"cell": {"a": 7.094, "b": 31.432, "c": 4.901, "beta": 129.98}, "sites": [["C", "4a", 0, 0.0562, 0], ["C", "4a", 0.0346, 0.3436, 0.8816], ["C", "4a", 0.0549, 0.3815, 0.7573], ["C", "4a", 0.173, 0.1287, 0.2672], ["C", "4a", 0.1877, 0.0905, 0.1367], ["C", "4a", 0.3412, 0.1613, 0.3859], ["C", "4a", 0.3839, 0.0864, 0.1375], ["H", "4a", 0.0236, 0.1337, 0.2707], ["H", "4a", 0.0832, 0.0276, 0.1639], ["H", "4a", 0.1506, 0.1983, 0.4816], ["H", "4a", 0.2056, 0.3857, 0.7559], ["H", "4a", 0.288, 0.2273, 0.366], ["H", "4a", 0.3528, 0.4333, 0.4983], ["H", "4a", 0.4519, 0.2076, 0.7726], ["H", "4a", 0.4183, 0.453, 0.2289], ["O", "4a", 0.1086, 0.2724, 0.7034], ["O", "4a", 0.3126, 0.2839, 0.3289], ["O", "4a", 0.4497, 0.323, 1.0523], ["N", "4a", 0.3065, 0.2005, 0.5057], ["S", "4a", 0.2466, 0.302, 1.003], ["Cl", "4a", 0.4193, 0.0398, 0.9822]], "relaxed_in": "r²SCAN+rVV10", "before_relaxation": {"source": "a measured one from the Crystallography Open Database", "space_group": "Cc", "cell": {"a": 7.143, "b": 32.364, "c": 4.931, "beta": 129.89}, "sites": [["C", "4a", 0, 0.0565, 0], ["C", "4a", 0.0066, 0.3435, 0.8177], ["C", "4a", 0.0368, 0.3812, 0.7184], ["C", "4a", 0.1524, 0.1289, 0.2152], ["C", "4a", 0.1781, 0.091, 0.1121], ["C", "4a", 0.3118, 0.1617, 0.3149], ["C", "4a", 0.3741, 0.0866, 0.1185], ["H", "4a", 0.0219, 0.1327, 0.2181], ["H", "4a", 0.0842, 0.0337, 0.1695], ["H", "4a", 0.1428, 0.2007, 0.3941], ["H", "4a", 0.1685, 0.3852, 0.7183], ["H", "4a", 0.2718, 0.2241, 0.3071], ["H", "4a", 0.3676, 0.4333, 0.4928], ["H", "4a", 0.3838, 0.2069, 0.6451], ["H", "4a", 0.4323, 0.4533, 0.2647], ["O", "4a", 0.0634, 0.2747, 0.6138], ["O", "4a", 0.2731, 0.2833, 0.2385], ["O", "4a", 0.4113, 0.3215, 0.9706], ["N", "4a", 0.2673, 0.2009, 0.4123], ["S", "4a", 0.2082, 0.302, 0.9197], ["Cl", "4a", 0.4238, 0.04, 0.995]]}}, "values": {"formation_energy_eV_per_atom": -0.389, "energy_above_hull_meV_per_atom": 217, "cohesive_energy_eV_per_atom": 4.69, "band_gap_eV": 4.24, "gap_is_direct": false, "least_direct_gap_eV": 4.33, "density_g_per_cm3": 1.76, "volume_Å3_per_atom": 9.97, "magnetic_order": "none", "covalent_groups_of_non_metals_per_formula_unit": {"C7H8ClNO3S": 1}, "dimensions_of_bonding": 0, "is_polar": true, "nearest_neighbours_Å": {"H–N": 1.04, "C–H": 1.08, "C–C": 1.38, "O–S": 1.46, "C–Cl": 1.74}, "neighbours": {"C1": "3 H at 1.09 Å and 1 C at 1.49 Å", "C2": "2 C at 1.39 Å (119° apart) and 1 S at 1.78 Å", "C3 and C4": "1 H at 1.08 Å and 2 C at 1.38 to 1.39 Å (C–C–C 120 to 122°)", "C5": "3 C (1 at 1.39, 1 at 1.40 and 1 at 1.49 Å)", "C6": "2 C at 1.39 Å and 1 N at 1.45 Å", "C7": "2 C at 1.38 and 1.40 Å (122° apart) and 1 Cl at 1.74 Å", "H1, H2, H4, H6 and H8": "1 C at 1.08 to 1.09 Å", "H3, H5 and H7": "1 N at 1.04 Å, facing 1 O at 1.75 to 1.81 Å (N–H···O 152 to 159°)", "O1, O2 and O3": "1 S at 1.46 Å", "N": "3 H at 1.04 Å and 1 C at 1.45 Å", "S": "3 O at 1.46 Å and 1 C at 1.78 Å", "Cl": "1 C at 1.74 Å"}, "lowest_mixture_of_other_formulas": [{"formula": "C", "share_of_atoms": 0.309}, {"formula": "H2O", "space_group": "R-3", "share_of_atoms": 0.286, "formation_energy_eV_per_atom": -1.067, "structure_is_from": "the Materials Project"}, {"formula": "NH4Cl", "space_group": "P-43m", "share_of_atoms": 0.286, "formation_energy_eV_per_atom": -0.706, "structure_is_from": "the Materials Project"}, {"formula": "CO2", "space_group": "Pa-3", "share_of_atoms": 0.071, "formation_energy_eV_per_atom": -1.384, "structure_is_from": "the Materials Project"}, {"formula": "S", "share_of_atoms": 0.048}], "energy_above_that_mixture_meV_per_atom": 217}, "measured": ["Measured at 173 K: a = 7.143 Å, b = 32.364 Å, c = 4.931 Å and β = 129.89° (Acta Crystallographica C, 2012; COD 2018400). The relaxed volume is 4.3% smaller. In the measured cell, the relaxed fractional coordinates put every atom but H within 0.26 Å of its measured place, and every H within 0.34 Å. A measured place of H is often rough, above all where it was found with X-rays, which hardly see H and put it too near the atom that it is bonded to.", "Measured: volume 10.41 Å³/atom (173 K, diffraction)."], "notes_on_the_results": {"notes": ["DFT reaches this structure both by itself and after a learned potential has taken the relaxation's first steps. No distortion of lower symmetry was looked for, except any that an order of spins or orbitals brings, so the crystal may be unstable against one.", "The strongest bonds, judged by their lengths, form separate C₇H₈O₃NSCl groups, and the shortest contact between those is H–O at 1.75 Å. Between atoms other than H it is O–N at 2.76 Å.", "No moments survive from a start with parallel spins.", "The band gap is indirect, from a point near k = (0.83, 0.83, −0.42) to the zone-boundary point k = (0.5, 0.5, 0). The least direct gap lies at the zone-boundary point k = (0.5, 0.5, 0). Here k is in the reciprocal axes of the conventional cell."]}, "run_times": {"relaxation_and_ground_state": ["The learned potential PET-MAD, first guess at the structure, which DFT may not use (42 atoms): 32 s on 4 vCPUs (AMD EPYC).", "r²SCAN+rVV10 single point, 2 runs (42 atoms, spin-polarised): 17 s (20 k-points) and 17 s (25 k-points) on 16 vCPUs (AMD EPYC).", "r²SCAN+rVV10 relaxation, 4 runs (42 atoms): from 13 s (15 k-points, 5 steps) to 36 s (20 k-points, 12 steps) on 16 vCPUs (AMD EPYC), summing to 98 s.", "r²SCAN+rVV10 single point with band energies, 2 runs (42 atoms, 25 k-points): 16 s (bands at 44 k-points) and 21 s (bands at 71 k-points) on 16 vCPUs (AMD EPYC).", "Together these used 47 vCPU-minutes."]}}